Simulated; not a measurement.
{"formula": "PdV2Te4", "space_group": "I4_1/amd", "property": "band gap", "method": {"name": "HSE06, without phonons or spin–orbit coupling", "program": "dft", "known_error": "In our tests HSE06 left no gap in two magnets that are measured to have one of about 1 eV or more."}, "notes": ["The calculation keeps the crystal's symmetry, so it could miss a gap that needs orbitals or charges to order, or atoms to pair.", "The remaining notes are on the crystal's structure and ground state.", "r²SCAN+rVV10 can give a metal moments that are too large, or that the real one lacks, and can choose the wrong order."], "caution": "The crystal's structure or ground state is in some doubt; see the notes after the results.", "values": {"band_gap_eV": 0.0}, "structure": {"origin_choice": 2, "cell": {"a": 8.41, "c": 9.584}, "sites": [["Pd", "4a", 0, 0.75, 0.125], ["V", "8d", 0, 0, 0.5], ["Te", "16h", 0, 0.0437, 0.2154]], "relaxed_in": "r²SCAN+rVV10", "starting_structure": "a calculated one from the Alexandria database"}, "ground_state": {"method": "r²SCAN+rVV10", "program": "dft", "energy_above_hull_meV_per_atom": 115, "band_gap_eV": 0.0, "band_gap_with_spin_orbit_eV": 0.0, "magnetic_order": "antiferromagnetic"}, "notes_on_the_results": {"notes": ["The remaining notes are on the crystal's structure and ground state.", "The crystal's relaxation moved far from the starting structure."]}, "run_times": {"this_property": ["HSE06 single point with band energies (14 atoms, 75 k-points, bands at 9 k-points, spin-polarised): 5.2 min on 16 vCPUs (Intel Xeon).", "HSE06 single point with band energies (14 atoms, 75 k-points, bands at 14 k-points, spin-polarised): 3.1 min on 32 vCPUs (Intel Xeon).", "PBEsol+U single point, 6 runs (14 atoms, 2×2×2 k-mesh, spin-polarised): 11 to 16 s each on 4 vCPUs (Intel Xeon), summing to 84 s.", "PBEsol+U search for the lowest filling of the orbitals (14 atoms, 2×2×2 k-mesh, spin-polarised, light settings): 18 s on 4 vCPUs (Intel Xeon).", "Together these used 3.2 vCPU-hours."]}}